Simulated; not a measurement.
{"formula": "C8H22MnSi2", "space_group": "P-1", "property": "band gap and magnetic moments under pressure", "method": {"name": "r²SCAN+rVV10, from cells of slightly less and more volume with the shape and atoms relaxed, at 0 K", "program": "dft", "known_error": "In our tests of r²SCAN on nine mostly stiff crystals without moments, the gap's dE/d ln V was on average 1.0 eV from the measured one and its dE/dP 7 meV per GPa, though a soft crystal's error per GPa can be many times that, and those tests say nothing of a magnet's slopes."}, "notes": ["Its molecules, chains or layers are only weakly bound to one another, so the modulus, and any slope per GPa, is rough.", "The remaining notes are on the crystal's structure and ground state.", "Without a U, the gap in r²SCAN+rVV10 of a compound with moments on an open d shell can be several times too narrow.", "r²SCAN+rVV10 can choose the wrong magnetic order, or give one to a crystal that really has none."], "structure": {"cell": {"a": 5.555, "b": 10.14, "c": 10.914, "alpha": 106.69, "beta": 101.99, "gamma": 91.19}, "sites": [["Mn", "2i", 0.2487, 0.4788, 0.4992], ["Si", "2i", 0.0421, 0.2132, 0.2344], ["Si", "2i", 0.4356, 0.3197, 0.724], ["C", "2i", 0.0622, 0.6595, 0.6272], ["C", "2i", 0.1911, 0.2965, 0.1327], ["C", "2i", 0.2324, 0.1555, 0.6365], ["C", "2i", 0.231, 0.9032, 0.8784], ["C", "2i", 0.268, 0.101, 0.2984], ["C", "2i", 0.262, 0.442, 0.8302], ["C", "2i", 0.297, 0.7214, 0.1607], ["C", "2i", 0.4508, 0.6048, 0.3946], ["H", "2i", 0.0674, 0.1691, 0.5683], ["H", "2i", 0.0838, 0.3753, 0.1027], ["H", "2i", 0.0833, 0.4574, 0.7745], ["H", "2i", 0.1278, 0.7295, 0.578], ["H", "2i", 0.1712, 0.1156, 0.709], ["H", "2i", 0.1796, 0.97, 0.9655], ["H", "2i", 0.2314, 0.6292, 0.6834], ["H", "2i", 0.1944, 0.05, 0.36], ["H", "2i", 0.2096, 0.2178, 0.0433], ["H", "2i", 0.2277, 0.3992, 0.9068], ["H", "2i", 0.1925, 0.6262, 0.0946], ["H", "2i", 0.1698, 0.7843, 0.2116], ["H", "2i", 0.3069, 0.9694, 0.8299], ["H", "2i", 0.3326, 0.076, 0.5818], ["H", "2i", 0.3077, 0.0205, 0.2159], ["H", "2i", 0.286, 0.54, 0.3272], ["H", "2i", 0.3803, 0.8447, 0.9119], ["H", "2i", 0.3758, 0.344, 0.1855], ["H", "2i", 0.3647, 0.543, 0.879], ["H", "2i", 0.3799, 0.6956, 0.4552], ["H", "2i", 0.3624, 0.7771, 0.1], ["H", "2i", 0.4434, 0.1587, 0.3552]], "relaxed_in": "r²SCAN+rVV10", "starting_structure": "a measured one from the Crystallography Open Database"}, "values": {"gap_slope_with_pressure_meV_per_GPa": -92.8, "gap_slope_with_log_volume_eV": 1.05, "least_direct_gap_slope_with_log_volume_eV": 1.03, "log_moment_slope_with_log_volume": 0.11, "hydrostatic_bulk_modulus_GPa": 11.3}, "ground_state": {"method": "r²SCAN+rVV10", "program": "dft", "energy_above_hull_meV_per_atom": 85, "band_gap_eV": 3.21, "magnetic_order": "antiferromagnetic"}, "notes_on_the_results": {"notes": ["With 2% less and more volume (steps of 0.02 in ln V), and the shape and atoms relaxed, in the same magnetic order, the pressure changes by +0.25 and −0.20 GPa, which is a bulk modulus of 11.3 GPa. Each 1% of volume changes a by 0.22%, b by 0.47% and c by 0.28%, and the angles too.", "The r²SCAN+rVV10 gap changes by −22 meV when squeezed and by +20 meV when stretched, so dE/d ln V is 1.05 eV and dE/dP is −92.8 meV per GPa.", "The least direct gap changes by −21 meV when squeezed and by +20 meV when stretched, so its dE/d ln V is 1.03 eV and its dE/dP is −90.8 meV per GPa.", "The integral of the spin density's size, which is 0.14 μB per atom, changes by −0.23% when squeezed and by +0.21% when stretched, so d ln m/d ln V is 0.11.", "The remaining notes are on the crystal's structure and ground state.", "Its volume ends 8% smaller than in the measured structure from which it began. The calculation leaves out thermal and zero-point expansion."]}, "run_times": {"this_property": ["r²SCAN+rVV10 relaxation in a fixed cell, 11 runs (66 atoms, 72 k-points, spin-polarised): from 79 s (1 step) to 4.0 min (7 steps) on 16 vCPUs (AMD EPYC), summing to 31 min.", "r²SCAN+rVV10 single point with band energies, 3 runs (66 atoms, 72 k-points, bands at 49 k-points, spin-polarised): 86 to 99 s each on 16 vCPUs (AMD EPYC), summing to 4.7 min.", "Together these used 9.4 vCPU-hours."]}}